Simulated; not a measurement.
{"formula": "Zr3C2As", "space_group": "P6_3/mmc", "property": "plasma frequency and Fermi velocity", "method": {"name": "r²SCAN", "program": "The DFT code and BoltzTraP2 26.3.1", "known_error": "In our tests on 28 metals, its plasma frequencies missed the measured ones by 13% in the median and were mostly too high, most of all in the magnets Fe and FeSn, at 1.7 and 2.6 times the measured."}, "notes": ["BoltzTraP2 interpolated the bands from 300 irreducible k-points. The sums over the Fermi surface are at 300 K, without spin–orbit coupling. The plasma frequency is Drude's, unscreened. All electrons are taken to have one mean free path λ, which isn't calculated. Correlations that make electrons heavier are left out."], "values": {"plasma_frequency_eV": 4.13, "rms_fermi_velocity_1e5_m_per_s": 5.54, "resistivity_times_mean_free_path_1e-16_ohm_m2": 16.5, "lowest_plasma_frequency_eV": 2.3, "highest_plasma_frequency_eV": 4.79, "resistivity_times_mean_free_path_along_best_axis_1e-16_ohm_m2": 12.3, "resistivity_times_mean_free_path_along_worst_axis_1e-16_ohm_m2": 53.2}, "structure": {"cell": {"a": 3.437, "c": 17.953}, "sites": [["Zr", "2a", 0, 0, 0], ["Zr", "4f", "1/3", "2/3", 0.1437], ["C", "4f", "1/3", "2/3", 0.5773], ["As", "2b", 0, 0, 0.25]], "relaxed_in": "r²SCAN", "starting_structure": "a calculated one from the Open Quantum Materials Database"}, "ground_state": {"method": "r²SCAN", "program": "dft", "energy_above_hull_meV_per_atom": 4, "magnetic_order": "none"}, "notes_on_the_results": {"notes": ["The plasma frequency is 4.79 eV in the ab plane and 2.30 along c, with a root mean square of 4.13. On their own k-mesh, these sums have 0.33 states per eV and atom at the Fermi level.", "The resistivity times λ is 12.3 × 10⁻¹⁶ Ω m² in the ab plane and 53.2 along c, with a harmonic mean of 16.5."]}, "run_times": {"this_property": ["r²SCAN single point with band energies (12 atoms, 432 k-points, bands at 48 k-points): 19 s on 4 vCPUs (AMD EPYC).", "r²SCAN single point with band energies, 4 runs (12 atoms, 432 k-points): from 10 s (bands at 120 k-points) to 19 s (bands at 320 k-points) on 16 vCPUs (AMD EPYC), summing to 54 s.", "BoltzTraP2, band interpolation and Boltzmann transport, 3 runs (12 atoms, 7 bands): from 4 s (48 irreducible k-points) to 8 s (300 irreducible k-points) on 4 vCPUs (AMD EPYC), summing to 16 s.", "Together these used 17 vCPU-minutes."]}}